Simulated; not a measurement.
{"reaction": "W(O)Et4 → W(O)HEt3 + C2H4", "what": "β-Hydride elimination from Et in tetraethyloxotungsten, in the gas", "ligands": {"Et": "ethyl"}, "about": "Each species is calculated as one uncharged molecule in vacuum, in its lowest form found, whatever its form in a real solid, liquid or vapour. Molecules are chosen to fill series, and some have never been made.", "series": ["β-Hydride elimination from X in W(O)X4, in the gas"], "method": {"program": "The DFT code, in Gaussian basis sets, with all electrons and scalar relativity (X2C).", "structures": "Shapes, conformers and spins were searched with the learned potential OrbMol-v2. The lowest few of each spin were then relaxed in PBE0-D3(BJ), which also gave the harmonic vibrations. That used x2c-TZVPPall on C and H, and the energies' basis on other atoms.", "energies": "Single points on those structures, each with a search for lower electronic states, in x2c-TZVPPall (quadruple zeta from K on) with added diffuse functions, and with no counterpoise correction. Open shells are unrestricted, and so is a singlet where that lowers it. Each species has the spin that is lowest in ωB97M-V, which is the main method. ωB97M(2) is a double hybrid.", "CCSD(T)": "On restricted Hartree–Fock orbitals, in x2c-TZVPPall, plus MP2's change on going to x2c-QZVPPall with added diffuse functions. Hf to Hg instead have cc-pwCVTZ-PP and cc-pwCVQZ-PP, with core potentials. The valence is correlated, with any shells just under it, and the rest is frozen. It isn't extrapolated to a complete basis.", "thermal_terms": "An ideal gas at 1 bar, of rigid rotors with PBE0-D3(BJ)'s unscaled harmonic vibrations. The entropy of modes under about 100 cm⁻¹ is damped by Grimme's formula. Only one conformer counts, so entropies and free energies of floppy molecules are rough. All the methods share these terms, and the spin–orbit shift.", "charges_and_bond_orders": "Intrinsic charges and spin populations come from the DFT code's own form of intrinsic atomic orbitals, and bond orders are Wiberg–Mayer indices in similar orbitals.", "spin_orbit_coupling": "Its shift is that of self-consistent two-component PBE0, in a triple-zeta basis with spin–orbit core potentials on heavy atoms. A light degenerate radical has its first-order lowering instead, and a free F, Cl or Br atom has its hydride's shift plus that lowering (an atom's from the DFT code's built-in PBE atom)."}, "check_against_measurements": "This kind of step is unchecked, as the check had no such case. On 16 measured enthalpies of reductive elimination (of H2, CH4, SiH4 or a halogen, mostly from groups 13 and 14), ωB97M-V is off by a mean of 11 kJ/mol (3.7%), and passes the marks that were set beforehand.", "check_of_the_search": "Of 139 random reactions that were searched again, with 2.5 times the effort and other random starts, 0 of 263 species and 2 of 32 saddles came out over 4 kJ/mol lower. The largest fall in a barrier was 41 kJ/mol (13%). The reaction enthalpies moved by a mean of 0.1 kJ/mol (0.04%). That leaves out 1 whose repeat hadn't ended.", "products_less_reactants": {"enthalpy_at_298_K_kJ_per_mol": {"ωB97M-V": 76.9, "PBE0-D3(BJ)": 89.4, "r²SCAN-D4": 85.4, "ωB97M(2)": 83.2, "CCSD(T)": 80.2}, "agreement": "The 5 values agree on its sign. They span 12 kJ/mol, or 16% of ωB97M-V's.", "its_parts_kJ_per_mol": {"ωB97M-V electronic energy": 91.6, "spin–orbit shift": 0.4, "PBE0-D3(BJ) zero-point energy": -17.2, "heating to 298 K": 2.1}, "PBE0-D3(BJ)_entropy_at_298_K_J_per_mol_K": 163, "ωB97M-V_Gibbs_energy_at_1_bar_kJ_per_mol": {"298 K": 28, "500 K": -5, "700 K": -36}, "D3(BJ)_dispersion's_part_of_PBE0's_value_kJ_per_mol": 19.0}, "barrier": {"path": "One step, in the reactant's spin, in which a hydrogen moves from the ligand's β carbon to the centre, through a four-membered ring. No other mechanism was searched, and one may be faster.", "no_result": "The learned potential OrbMol-v2 found a saddle point, but neither PBE0-D3(BJ) nor ωB97M-V gave one from it that joins these reactants and products. That doesn't show that there is none."}, "species": [{"species": "W(O)Et4", "name": "tetraethyloxotungsten", "formula": "C8H20OW", "spin": "singlet", "starts_relaxed": {"by the learned potential": 32, "by DFT, until clearly higher": 3}, "in_PBE0-D3(BJ)": {"bonds_to_the_centre": [{"ligand": "O", "count": 1, "distances_Å": {"W–O": 1.688}, "bond_order": 1.93, "relaxed_force_constant_N_per_m": 904, "ligand's_intrinsic_charge_e": -0.54}, {"ligand": "Et", "count": 2, "distances_Å": {"W–C": 2.135}, "bond_order": 0.88, "relaxed_force_constant_N_per_m": 202, "ligand's_intrinsic_charge_e": -0.19}, {"ligand": "Et", "count": 1, "distances_Å": {"W–C": 2.199}, "bond_order": 0.74, "relaxed_force_constant_N_per_m": 188, "ligand's_intrinsic_charge_e": -0.29}, {"ligand": "Et", "count": 1, "distances_Å": {"W–C": 2.116}, "bond_order": 0.81, "relaxed_force_constant_N_per_m": 219, "ligand's_intrinsic_charge_e": -0.32}], "angles_degrees": {"C–W–C": [75, 104, 118, 145], "C–W–O": [92, 117, 125]}, "centre's_charge_e": {"intrinsic": 1.54, "Bader": 2.29}, "dipole_moment_D": 2.5, "highest_filled_level_eV": -6.76, "orbital_gap_eV": 4.95, "zero_point_energy_kJ_per_mol": 689.1, "entropy_at_298_K_J_per_mol_K": 524, "strongest_harmonic_infrared_bands_[cm⁻¹,km/mol]": [[946, 43], [1030, 114], [3026, 52], [3081, 88], [3124, 64]], "atoms_Å": "W 0.000 0.000 0.000; O 0.082 1.513 -0.744; C 2.361 1.177 1.276; C 0.992 0.707 1.753; H 2.288 2.115 0.726; H 3.037 1.328 2.124; H 2.857 0.454 0.620; H 1.080 -0.116 2.468; H 0.445 1.508 2.249; C -0.956 -1.992 1.901; C -1.327 -0.525 1.674; H -1.151 -2.616 1.022; H 0.099 -2.124 2.165; H -1.534 -2.428 2.721; H -1.151 0.037 2.591; H -2.391 -0.452 1.451; C 2.213 -1.194 -1.907; C 1.279 -1.511 -0.746; H 2.815 -2.060 -2.192; H 1.656 -0.876 -2.790; H 2.900 -0.384 -1.656; H 0.611 -2.350 -0.995; H 1.846 -1.861 0.131; C -1.643 -0.413 -2.396; C -1.890 -0.435 -0.892; H -0.766 -0.998 -2.693; H -2.492 -0.846 -2.935; H -1.492 0.604 -2.758; H -2.224 -1.422 -0.558; H -2.660 0.280 -0.605"}}, {"species": "W(O)HEt3", "name": "triethylhydridooxotungsten", "formula": "C6H16OW", "spin": "singlet", "starts_relaxed": {"by the learned potential": 40, "by DFT, until clearly higher": 3}, "in_PBE0-D3(BJ)": {"bonds_to_the_centre": [{"ligand": "O", "count": 1, "distances_Å": {"W–O": 1.688}, "bond_order": 1.92, "relaxed_force_constant_N_per_m": 912, "ligand's_intrinsic_charge_e": -0.54}, {"ligand": "H", "count": 1, "distances_Å": {"W–H": 1.695}, "bond_order": 0.73, "relaxed_force_constant_N_per_m": 223, "ligand's_intrinsic_charge_e": -0.18}, {"ligand": "Et", "count": 3, "distances_Å": {"W–C": 2.116}, "bond_order": 0.9, "relaxed_force_constant_N_per_m": 216, "ligand's_intrinsic_charge_e": -0.21}], "angles_degrees": {"C–W–C": [101, 140], "C–W–H": [70, 122], "C–W–O": [97, 98, 124], "H–W–O": [114]}, "centre's_charge_e": {"intrinsic": 1.44, "Bader": 2.25}, "dipole_moment_D": 3.33, "highest_filled_level_eV": -7.24, "orbital_gap_eV": 5.19, "zero_point_energy_kJ_per_mol": 537.6, "entropy_at_298_K_J_per_mol_K": 468, "strongest_harmonic_infrared_bands_[cm⁻¹,km/mol]": [[491, 57], [1049, 164], [1987, 85], [2948, 57], [3038, 119]], "atoms_Å": "W 0.000 0.000 0.000; O 0.038 1.580 0.594; H 1.167 -1.020 0.687; C 3.108 0.479 -0.499; C 1.788 0.088 -1.129; H 3.426 -0.274 0.225; H 3.900 0.584 -1.247; H 3.018 1.429 0.030; H 1.878 -0.876 -1.645; H 1.488 0.840 -1.880; C -0.104 -0.816 3.080; C -0.783 -0.930 1.732; H 0.860 -1.327 3.069; H -0.709 -1.254 3.878; H 0.080 0.230 3.333; H -0.946 -1.983 1.470; H -1.773 -0.439 1.763; C -0.825 -2.098 -1.550; C -1.365 -0.672 -1.467; H -0.006 -2.294 -0.818; H -1.582 -2.848 -1.322; H -0.386 -2.319 -2.522; H -1.305 -0.129 -2.412; H -2.400 -0.625 -1.123"}}, {"species": "C2H4", "name": "ethylene", "formula": "C2H4", "smiles": "C=C", "spin": "singlet"}], "run_times": ["search over shapes, conformers and spins, with the learned potential OrbMol-v2, 3 runs (6 to 30 atoms): 14 to 339 s each on 4 vCPUs (AMD EPYC).", "PBE0-D3(BJ) relaxations and vibrations, in the DFT code (30 atoms): 737 s on 16 vCPUs (AMD EPYC).", "single points in four functionals, with PBE0's charges and bond orders, in the DFT code (30 atoms): 220 s on 16 vCPUs (AMD EPYC).", "PBE0-D3(BJ) relaxations and vibrations, in the DFT code (24 atoms): 835 s on 8 vCPUs (AMD EPYC).", "single points in four functionals, with PBE0's charges and bond orders, in the DFT code (24 atoms): 209 s on 8 vCPUs (AMD EPYC).", "PBE0-D3(BJ) relaxations and vibrations, in the DFT code (6 atoms): 10 s on 4 vCPUs (AMD EPYC).", "single points in four functionals, with PBE0's charges and bond orders, in the DFT code (6 atoms): 17 s on 4 vCPUs (AMD EPYC).", "PBE0 single points without and with spin–orbit coupling, in the DFT code, 2 runs (24 to 30 atoms): 22 to 54 s each on 8 vCPUs (AMD EPYC).", "CCSD(T) in a triple-zeta basis, and MP2 in a quadruple-zeta one, in the DFT code (30 atoms): 62 s on one H100.", "CCSD(T) in a triple-zeta basis, and MP2 in a quadruple-zeta one, in the DFT code (24 atoms): 26 s on one H200.", "PBE0 single points without and with spin–orbit coupling, in the DFT code (6 atoms): 3 s on 4 vCPUs (AMD EPYC).", "CCSD(T) in a triple-zeta basis, and MP2 in a quadruple-zeta one, in the DFT code (6 atoms): 5 s on 4 vCPUs (AMD EPYC).", "search for the saddle point, with the learned potential OrbMol-v2 (30 atoms): 1,127 s on 4 vCPUs (AMD EPYC).", "PBE0-D3(BJ) saddle search and vibrations, in the DFT code (30 atoms): 860 s on 16 vCPUs (AMD EPYC).", "ωB97M-V saddle search, relaxations and vibrations, in the DFT code (30 atoms): 145 s on 32 vCPUs (AMD EPYC)."]}